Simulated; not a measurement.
{"formula": "LiBiBr4", "space_group": "C2/m", "property": "effective masses", "method": {"name": "r²SCAN+rVV10 without spin–orbit coupling or phonons, as the bare bands' conductivity masses, averaged over each edge's carriers at 300 K", "program": "The DFT code and BoltzTraP2 26.3.1", "known_error": "Without spin–orbit coupling, masses in compounds of Tl, Pb, Bi, Po or At can be far off, and in our tests on two lead chalcogenides were about four times the measured ones or more."}, "notes": ["The layers lie in the bc plane.", "A carrier's mass is the harmonic mean over directions.", "The distance to the next band is the least at one k-point, among the states within 0.1 eV of the edge.", "Spin–orbit coupling on its heavy atoms can change the masses markedly.", "Coordinates of k are in the reciprocal axes of the conventional cell.", "The remaining notes are on the crystal's structure and ground state.", "Without spin–orbit coupling, the gap in r²SCAN+rVV10 of a compound of Pb, Bi or Po can be far wider than the real one, as it is in PbTe and Bi₂Te₃.", "With spin–orbit coupling a gap in r²SCAN+rVV10 is usually too narrow, so it needn't be nearer the real one than the gap without."], "structure": {"cell": {"a": 14.444, "b": 4.063, "c": 6.964, "beta": 118.73}, "sites": [["Li", "2a", 0, 0, 0], ["Bi", "2d", 0, 0.5, 0.5], ["Br", "4i", 0.1321, 0, 0.8047], ["Br", "4i", 0.3809, 0, 0.7241]], "relaxed_in": "r²SCAN+rVV10", "starting_structure": "a calculated one from the Alexandria database"}, "values": {"electron_mass_mₑ": 0.47, "electron_masses_by_direction_mₑ": {"along b": 0.24, "at 8° from the normal to the ab plane": 0.66, "at 8° from a": 1.5}, "electron_mass_within_layers_mₑ": 0.37, "electron_density_of_states_mass_mₑ": 0.58, "effective_density_of_conduction_states_at_300_K_per_cm3": 1.1e+19, "conduction_bottom_at": "zone-boundary point k = (1, 0, 0)", "distance_to_the_next_conduction_band_eV": 0.88, "hole_mass_mₑ": 1.7, "hole_masses_by_direction_mₑ": {"along c": 0.96, "normal to the bc plane": 2.4, "along b": 2.9}, "hole_mass_within_layers_mₑ": 1.4, "hole_density_of_states_mass_mₑ": 2.7, "effective_density_of_valence_states_at_300_K_per_cm3": 1.1e+20, "valence_top_at": "zone-boundary point k = (0, 0, 0.5)", "distance_to_the_next_valence_band_eV": 0.1}, "ground_state": {"method": "r²SCAN+rVV10", "program": "dft", "energy_above_hull_meV_per_atom": 17, "magnetic_order": "none"}, "run_times": {"this_property": ["r²SCAN+rVV10 single point with band energies (6 atoms, 48 k-points, bands at 85 k-points): 12 s on 4 vCPUs (Intel Xeon).", "r²SCAN+rVV10 single point with band energies, 4 runs (6 atoms, 48 k-points): from 5 s (bands at 264 k-points) to 13 s (bands at 286 k-points) on 16 vCPUs (Intel Xeon), summing to 40 s.", "BoltzTraP2, band interpolation and Boltzmann transport (6 atoms, 5 bands, 599 irreducible k-points): 9 s on 4 vCPUs (AMD EPYC).", "Together these used 12 vCPU-minutes."]}}